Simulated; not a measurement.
{"formula": "VB3", "space_group": "Amm2", "property": "plasma frequency and Fermi velocity", "method": {"name": "r²SCAN", "program": "The DFT code and BoltzTraP2 26.3.1", "known_error": "In our tests on 28 metals, its plasma frequencies missed the measured ones by 13% in the median and were mostly too high, most of all in the magnets Fe and FeSn, at 1.7 and 2.6 times the measured."}, "notes": ["BoltzTraP2 interpolated the bands from 815 irreducible k-points. The sums over the Fermi surface are at 300 K, without spin–orbit coupling. The plasma frequency is Drude's, unscreened. All electrons are taken to have one mean free path λ, which isn't calculated. Correlations that make electrons heavier are left out."], "caution": "The crystal's structure or ground state is in some doubt; see the notes after the results.", "structure": {"cell": {"a": 15.269, "b": 5.171, "c": 3.03}, "sites": [["V", "4c", 0.0981, 0, -0.0002], ["V", "4c", 0.2924, 0, 0], ["B", "4d", 0, 0.1669, 0.4998], ["B", "4e", 0.5, 0.1679, 0.252], ["B", "8f", 0.1966, 0.167, 0.5006], ["B", "8f", 0.3941, 0.1724, 0.5168]], "relaxed_in": "r²SCAN", "starting_structure": "a calculated one from the Open Quantum Materials Database"}, "values": {"plasma_frequency_eV": 4.07, "rms_fermi_velocity_1e5_m_per_s": 3.93, "resistivity_times_mean_free_path_1e-16_ohm_m2": 12.4, "lowest_plasma_frequency_eV": 3.31, "highest_plasma_frequency_eV": 4.58, "resistivity_times_mean_free_path_along_best_axis_1e-16_ohm_m2": 9.79, "resistivity_times_mean_free_path_along_worst_axis_1e-16_ohm_m2": 19.8}, "ground_state": {"method": "r²SCAN", "program": "dft", "energy_above_hull_meV_per_atom": 76, "magnetic_order": "none"}, "notes_on_the_results": {"notes": ["The plasma frequency is 4.58 eV along c, 4.22 along b and 3.31 along a, with a root mean square of 4.07. On their own k-mesh, these sums have 0.31 states per eV and atom at the Fermi level.", "The resistivity times λ is 9.79 × 10⁻¹⁶ Ω m² along c, 11.3 along b and 19.8 along a, with a harmonic mean of 12.4.", "The remaining notes are on the crystal's structure and ground state.", "Another structure of this formula, one from OQMD in space group C2/m, lies 41 meV per atom below the crystal."]}, "run_times": {"this_property": ["r²SCAN single point with band energies, 5 runs (16 atoms, 400 k-points): from 13 s (bands at 146 k-points) to 23 s (bands at 320 k-points) on 16 vCPUs (AMD EPYC), summing to 95 s.", "BoltzTraP2, band interpolation and Boltzmann transport, 3 runs (16 atoms, 9 bands): from 3 s (146 irreducible k-points) to 6 s (815 irreducible k-points) on 4 vCPUs (AMD EPYC), summing to 14 s.", "Together these used 26 vCPU-minutes."]}}